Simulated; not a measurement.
{"formula": "HfZn", "space_group": "Pm-3m", "property": "orbital make-up of the electronic states", "method": {"name": "r²SCAN, with Löwdin's projections of the states", "program": "our DFT code", "known_error": "In our tests on 61 crystals, our DFT code and VASP agreed within 0.05 eV on a centre and 1 point on a share nine times in ten, but another choice of orbitals often changes a share by 10 to 60% of itself, and typically moves a centre by 0.1 eV, or by 0.3 for an early metal's d and 0.7 for a metal's p."}, "notes": ["Our DFT code projects the states on free atoms' orbitals, made orthogonal by Löwdin's method, and our own script averages over energy, so counts and shares are approximate.", "A shell's centre is the mean energy of the middle 80% of its filled states, over all its element's atoms, and its marks are the means around their 10% and 90% points. Its count includes its share of the bonds, so a formally empty shell has one too.", "In our tests against measurement (in arXiv:1505.05245 and arXiv:2007.11150), r²SCAN put the d states of Zn and Cd 1.6 to 3.2 eV too high.", "Energies are from the Fermi level, and states are counted down to −17 eV. A shell may have gaps between its marks, so its centre is a mean and needn't be a level. Weight in a distant band can pull a mark far out, and the centre too.", "Densities of states are of both spins, and are converged to about 5%, except beside narrow peaks and in dips. Those at the Fermi level are averaged over about 0.1 eV, so beside a steep edge they take in its tail.", "The rest of the states lies in shells that aren't named, such as most elements' outer s, or in no orbital, as between the atoms. Most metals' empty p shells aren't projected on, so their neighbours' counts and shares take in part of that weight.", "These states are calculated without spin–orbit coupling, which would split Hf 5d."], "values": {"filled_shells": {"Hf 5d": {"electrons_per_atom": 3.6, "centre_eV": -1.98, "lower_mark_eV": -5.5, "upper_mark_eV": -0.4}, "Zn 3d": {"electrons_per_atom": 9.9, "centre_eV": -7.43, "lower_mark_eV": -7.6, "upper_mark_eV": -7.2}}, "states_at_the_fermi_level_per_eV_per_atom": 0.23, "mean_states_per_eV_per_atom_in_ranges_from_the_fermi_level": {"−1.5 to 0 eV": 0.69, "−0.3 to 0 eV": 0.44, "0 to 0.3 eV": 0.13, "0 to 1.5 eV": 0.57}, "shares_at_the_fermi_level_percent": {"Hf 5d": 81, "Zn 3d": 1, "the rest": 17}, "states_at_the_fermi_level_per_eV_per_atom_of_its_element": {"Hf 5d": 0.38, "Zn 3d": 0.007}}, "structure": {"cell": {"a": 3.279}, "sites": [["Hf", "1a", 0, 0, 0], ["Zn", "1b", 0.5, 0.5, 0.5]], "relaxed_in": "r²SCAN", "starting_structure": "a calculated one from the Materials Project"}, "ground_state": {"method": "r²SCAN", "program": "our DFT code", "energy_above_hull_meV_per_atom": 11, "magnetic_order": "none"}, "notes_on_the_results": {"notes": ["Within 1.5 eV of the Fermi level the density of states, per eV and atom and averaged over about 0.1 eV, is highest (1.32) at −0.70 eV. It stays above half of that from −0.93 to −0.33 eV. Within 1.5 eV of the Fermi level it is lowest (0.11) at +0.15 eV."]}, "run_times": {"this_property": ["Our DFT code, r²SCAN single point with density of states (2 atoms, 11×11×11 k-mesh, 20×20×20 k-mesh for the density of states): 5 s on 4 vCPUs (AMD EPYC)."]}}